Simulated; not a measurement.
{"reaction": "GaH2(SiH3) → GaH + SiH4", "what": "Reductive elimination of H–SiH3 from dihydrido(silyl)gallium, in the gas", "ligands": {"SiH3": "silyl"}, "about": "Each species is calculated as one uncharged molecule in vacuum, in its lowest form found, whatever its form in a real solid, liquid or vapour. Molecules are chosen to fill series, and some have never been made.", "series": ["Reductive elimination of H–SiH3 from MH2(SiH3), in the gas", "Reductive elimination of H–X from GaH2X, in the gas"], "method": {"program": "The DFT code, in Gaussian basis sets, with all electrons and scalar relativity (X2C).", "structures": "Shapes, conformers and spins were searched with the learned potential OrbMol-v2. The lowest few of each spin were then relaxed in PBE0-D3(BJ), which also gave the harmonic vibrations. That used x2c-TZVPPall on C and H, and the energies' basis on other atoms.", "energies": "Single points on those structures, each with a search for lower electronic states, in x2c-TZVPPall (quadruple zeta from K on) with added diffuse functions, and with no counterpoise correction. Open shells are unrestricted, and so is a singlet where that lowers it. Each species has the spin that is lowest in ωB97M-V, which is the main method. ωB97M(2) is a double hybrid.", "CCSD(T)": "On restricted Hartree–Fock orbitals, in x2c-TZVPPall, plus MP2's change on going to x2c-QZVPPall with added diffuse functions. Hf to Hg instead have cc-pwCVTZ-PP and cc-pwCVQZ-PP, with core potentials. The valence is correlated, with any shells just under it, and the rest is frozen. It isn't extrapolated to a complete basis.", "thermal_terms": "An ideal gas at 1 bar, of rigid rotors with PBE0-D3(BJ)'s unscaled harmonic vibrations. The entropy of modes under about 100 cm⁻¹ is damped by Grimme's formula. Only one conformer counts, so entropies and free energies of floppy molecules are rough. All the methods share these terms, and the spin–orbit shift.", "charges_and_bond_orders": "Intrinsic charges and spin populations come from the DFT code's own form of intrinsic atomic orbitals, and bond orders are Wiberg–Mayer indices in similar orbitals.", "spin_orbit_coupling": "Only degenerate radicals' first-order lowering is counted, from their PBE0 orbitals, or for a free atom from the DFT code's built-in PBE atom."}, "check_against_measurements": "This reaction counts as unchecked, as the check had too few cases like it. On 16 measured enthalpies of reductive elimination (of H2, CH4, SiH4 or a halogen, mostly from groups 13 and 14), ωB97M-V is off by a mean of 11 kJ/mol (3.7%), and passes the marks that were set beforehand.", "check_of_the_search": "Of 139 random reactions that were searched again, with 2.5 times the effort and other random starts, 0 of 263 species and 2 of 32 saddles came out over 4 kJ/mol lower. The largest fall in a barrier was 41 kJ/mol (13%). The reaction enthalpies moved by a mean of 0.1 kJ/mol (0.04%). That leaves out 1 whose repeat hadn't ended.", "products_less_reactants": {"enthalpy_at_298_K_kJ_per_mol": {"ωB97M-V": 65.4, "PBE0-D3(BJ)": 83.2, "r²SCAN-D4": 89.5, "ωB97M(2)": 70.3, "CCSD(T)": 64.5}, "agreement": "The 5 values agree on its sign. They span 25 kJ/mol, or 38% of ωB97M-V's.", "its_parts_kJ_per_mol": {"ωB97M-V electronic energy": 69.2, "spin–orbit shift": 0.0, "PBE0-D3(BJ) zero-point energy": -6.2, "heating to 298 K": 2.4}, "PBE0-D3(BJ)_entropy_at_298_K_J_per_mol_K": 101, "ωB97M-V_Gibbs_energy_at_1_bar_kJ_per_mol": {"298 K": 35, "500 K": 14, "700 K": -6}, "D3(BJ)_dispersion's_part_of_PBE0's_value_kJ_per_mol": 4.3}, "barrier": {"path": "One step, in the reactant's spin, in which a hydrogen moves from the centre to the ligand, which leaves. No other mechanism was searched, and one may be faster.", "search": "It's the lowest found in 16 tries with the learned potential OrbMol-v2, refined in PBE0-D3(BJ). It was followed downhill to both sides in PBE0-D3(BJ) too.", "check_against_measurements": "This reaction counts as unchecked, as the check had too few cases like it. A check on 9 measured activation energies (of β-hydride elimination from alkyls of B, Al and Ga, and of the decay of SiH4, Si2H6 and GeH4) missed its marks, as only 5 gave a saddle in PBE0. With ωB97M-V added for such saddles, 9 of the same cases give one, and ωB97M-V is off by a mean of 10 kJ/mol (6.3%), and most on Si2H6, whose saddle lies under its products. Its changes between like molecules are 83% off, and too few are clear for a verdict.", "from_the_separate_reactants_to_the_saddle_without_tunnelling": {"enthalpy_at_298_K_kJ_per_mol": {"ωB97M-V": 153.3, "PBE0-D3(BJ)": 146.2, "r²SCAN-D4": 141.8, "ωB97M(2)": 159.2, "CCSD(T)": 150.7}, "agreement": "The 5 values agree on its sign. They span 17 kJ/mol, or 11% of ωB97M-V's.", "its_parts_kJ_per_mol": {"ωB97M-V electronic energy": 157.8, "spin–orbit shift": 0.0, "PBE0-D3(BJ) zero-point energy": -2.6, "heating to 298 K": -2.0}, "PBE0-D3(BJ)_entropy_at_298_K_J_per_mol_K": -10, "ωB97M-V_Gibbs_energy_at_1_bar_kJ_per_mol": {"298 K": 156, "500 K": 159, "700 K": 162}, "D3(BJ)_dispersion's_part_of_PBE0's_value_kJ_per_mol": -0.6}, "saddle_in_PBE0-D3(BJ)": {"imaginary_wavenumber_cm⁻¹": 432, "breaking": [{"bond": "Ga–H", "length_Å": 1.808, "order": 0.62}, {"bond": "Ga–Si", "length_Å": 2.382, "order": 0.83}], "forming": [{"bond": "Si–H", "length_Å": 1.821, "order": 0.31}], "moving_hydrogen's_intrinsic_charge_e": -0.11, "centre's_intrinsic_charge_e": 0.18, "atoms_Å": "Ga 0.000 0.000 0.000; H 0.684 -0.394 -1.626; H -1.008 -1.178 -0.148; Si 1.776 1.007 -1.226; H 1.350 1.585 -2.527; H 2.301 2.173 -0.442; H 2.913 0.054 -1.323"}}, "rates": {"method": "Transition-state theory for this one path, with no tunnelling or recrossing. It's capped where the step or its reverse would outrun the collisions of hard spheres 5 Å across. It's the forward rate alone, in the high-pressure limit, so a small molecule at a reactor's pressure can be far slower, and a surface far faster. The rates aren't checked against measurements, and an error of 10 kJ/mol changes one 8-fold at 300 °C. The methods share their entropies, whose error can be tenfold too, and isn't in the spread.", "200 °C": {"log10_of_the_rate_per_s": {"ωB97M-V": -4.5, "PBE0-D3(BJ)": -3.7, "r²SCAN-D4": -3.2, "ωB97M(2)": -5.1, "CCSD(T)": -4.2}, "spread_across_methods_in_powers_of_ten": 1.9, "in_ωB97M-V": {"set_by": "the saddle", "ΔH_kJ_per_mol": 152, "log10_of_the_prefactor_of_exp(−ΔH/RT)_per_s": 12.3}}, "300 °C": {"log10_of_the_rate_per_s": {"ωB97M-V": -1.5, "PBE0-D3(BJ)": -0.8, "r²SCAN-D4": -0.4, "ωB97M(2)": -2.0, "CCSD(T)": -1.2}, "spread_across_methods_in_powers_of_ten": 1.6, "in_ωB97M-V": {"set_by": "the saddle", "ΔH_kJ_per_mol": 151, "log10_of_the_prefactor_of_exp(−ΔH/RT)_per_s": 12.3}}, "400 °C": {"log10_of_the_rate_per_s": {"ωB97M-V": 0.6, "PBE0-D3(BJ)": 1.2, "r²SCAN-D4": 1.5, "ωB97M(2)": 0.2, "CCSD(T)": 0.8}, "spread_across_methods_in_powers_of_ten": 1.4, "in_ωB97M-V": {"set_by": "the saddle", "ΔH_kJ_per_mol": 150, "log10_of_the_prefactor_of_exp(−ΔH/RT)_per_s": 12.3}}}, "species": [{"species": "GaH2(SiH3)", "name": "dihydrido(silyl)gallium", "formula": "H5GaSi", "spin": "singlet", "starts_relaxed": {"by the learned potential": 24, "by DFT, until clearly higher": 3}, "in_PBE0-D3(BJ)": {"bonds_to_the_centre": [{"ligand": "H", "count": 2, "distances_Å": {"Ga–H": 1.558}, "bond_order": 0.95, "relaxed_force_constant_N_per_m": 222, "ligand's_intrinsic_charge_e": -0.15}, {"ligand": "SiH3", "count": 1, "distances_Å": {"Ga–Si": 2.401}, "bond_order": 0.99, "relaxed_force_constant_N_per_m": 137, "ligand's_intrinsic_charge_e": -0.08}], "angles_degrees": {"H–Ga–H": [118], "H–Ga–Si": [121]}, "centre's_charge_e": {"intrinsic": 0.37, "Bader": 0.89}, "dipole_moment_D": 0.13, "highest_filled_level_eV": -7.63, "orbital_gap_eV": 5.5, "zero_point_energy_kJ_per_mol": 96.9, "entropy_at_298_K_J_per_mol_K": 303, "strongest_harmonic_infrared_bands_[cm⁻¹,km/mol]": [[753, 362], [867, 106], [1963, 425], [2186, 62], [2208, 181]], "atoms_Å": "Ga 0.000 0.000 0.000; H -0.693 -0.624 -1.248; H -0.582 -0.336 1.406; Si 1.939 1.397 -0.226; H 1.997 2.088 -1.542; H 2.017 2.428 0.845; H 3.156 0.542 -0.113"}}, {"species": "GaH", "name": "gallium monohydride", "formula": "HGa", "spin": "singlet", "spins_tried": ["singlet", "triplet"], "starts_relaxed": {"by the learned potential": 14, "by DFT, until clearly higher": 2}, "in_PBE0-D3(BJ)": {"bonds_to_the_centre": [{"ligand": "H", "count": 1, "distances_Å": {"Ga–H": 1.674}, "bond_order": 0.96, "relaxed_force_constant_N_per_m": 145, "ligand's_intrinsic_charge_e": -0.2}], "centre's_charge_e": {"intrinsic": 0.2, "Bader": 0.51}, "dipole_moment_D": 0.47, "highest_filled_level_eV": -5.97, "orbital_gap_eV": 4.27, "zero_point_energy_kJ_per_mol": 9.4, "entropy_at_298_K_J_per_mol_K": 200, "strongest_harmonic_infrared_bands_[cm⁻¹,km/mol]": [[1572, 852]], "atoms_Å": "Ga 0.000 0.000 0.000; H -1.279 0.527 0.943"}}, {"species": "SiH4", "name": "silane", "formula": "H4Si", "smiles": "[SiH4]", "spin": "singlet"}], "run_times": ["search over shapes, conformers and spins, with the learned potential OrbMol-v2, 3 runs (2 to 7 atoms): 10 to 23 s each on 4 vCPUs (AMD EPYC).", "PBE0-D3(BJ) relaxations and vibrations, in the DFT code, 3 runs (2 to 7 atoms): 10 to 174 s each on 4 vCPUs (AMD EPYC).", "single points in four functionals, with PBE0's charges and bond orders, in the DFT code, 4 runs (2 to 7 atoms): 12 to 82 s each on 4 vCPUs (AMD EPYC).", "CCSD(T) in a triple-zeta basis, and MP2 in a quadruple-zeta one, in the DFT code, 2 runs (7 atoms): 11 to 14 s each on 8 vCPUs (AMD EPYC).", "CCSD(T) in a triple-zeta basis, and MP2 in a quadruple-zeta one, in the DFT code, 2 runs (2 to 5 atoms): 5 s each on 4 vCPUs (AMD EPYC).", "search for the saddle point, with the learned potential OrbMol-v2 (7 atoms): 122 s on 4 vCPUs (Intel Xeon).", "PBE0-D3(BJ) saddle search and vibrations, in the DFT code (7 atoms): 149 s on 4 vCPUs (AMD EPYC)."]}